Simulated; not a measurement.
{"material": "amorphous C₇₂Si₂₁H₇ at 1.979 g/cm³", "family": "covalent amorphous films", "design": {"base": "C", "second": "H", "second_percent": 7, "third": "Si", "third_percent": 21, "fourth": null, "fourth_percent": 0, "packing": 70}, "nominal_atomic_percent": {"C": 72.0, "H": 7.0, "Si": 21.0}, "method": "Learned potentials (NEPs) cooled 6 melts of about 105 atoms (starting temperature 3700 to 4000 K) at 32 to 140 K/ps, at the design's density. Of several coolings of each, the amorphous one of lowest energy was annealed by the learned potential PET-MAD. The amorphous ones were 6 from NEP89. r²SCAN+rVV10 then relaxed each glass's atoms at 0 K. Springs hindered gas molecules from forming while it was hot, and where there is Si they also hinder any O from bonding to C or H. The density is an input. So fast a quench leaves far more dangling bonds than a real film has, and the composition may really crystallise or unmix. VASP then calculated the cells in r²SCAN+rVV10 at one k-point, without spin. A cell counts as relaxed if no force is over 0.15 eV/Å. A learned potential proposes how the ions follow a strain or a field, and directions in which it slides are pinned. That can leave one cell's modulus a fifth too high. The moduli are Voigt's averages, an upper bound. Neighbours are counted within 0.4 Å of the sum of their covalent radii but not across four-membered rings, and their means are over the atoms other than hydrogen. The mean bond length averages each kind of bond's median, and leaves out bonds to hydrogen. The formation energy is from the elements' crystals and molecules, whose runs had their own cutoff and k-meshes, with no correction. The electrons' responses are plain r²SCAN's. The spectrum is of independent electrons on a finer mesh, with the empty bands raised by HSE06's shift. The index is at 633 nm, from ε∞ in a finite field, with that spectrum's dispersion. A defect's absorption can pull a cell's index below √ε∞.", "check_against_measurements": {"summary": "Against measurements on deposited films, at their measured densities, this method's mean error, and its root-mean-square error in a change, were: Young's modulus 15% high and 31% (9 cases, and 4 with no value); index 31% high and 76% (10 cases, and 7 with no value); dielectric constant κ 4% low and 23% (13 cases, and 1 with no value). Over amorphous materials of all sorts, they were 1% high and 2% for 50 bond lengths, and 1% high and 13% for 53 coordination numbers. The index did no better than predicting no change. No formation energy or thermal conductivity was compared.", "properties": {"Young's modulus": {"bar": "missed, with an error in a change of 31%, against a bar of 22% and 143% for predicting no change", "least_change_taken_as_resolved": "37%"}, "dielectric constant κ": {"bar": "missed, with an error in a change of 23%, against a bar of 15% and 40% for predicting no change", "least_change_taken_as_resolved": "27%"}, "mean bond length": {"bar": "missed, with an error in a change of 2.7% among films, against a bar of 2% and 22% for predicting no change", "least_change_taken_as_resolved": "4%"}, "mean coordination number": {"bar": "missed, with an error in a change of 13% (15% among films), against a bar of 10% and 69% for predicting no change", "least_change_taken_as_resolved": "17%"}}, "failed": {"refractive index": "an error in a change of 76%, against a bar of 3.5% and 18% for predicting no change"}}, "density_g_per_cm3": {"mean": 1.979, "standard_error": 0.0, "cells": 6}, "youngs_modulus_gpa": {"mean": 145.155, "standard_error": 4.177, "cells": 6}, "mean_coordination": {"mean": 3.264, "standard_error": 0.011, "cells": 6}, "mean_bond_length_angstrom": {"mean": 1.682, "standard_error": 0.004, "cells": 6}, "formation_energy_ev_per_atom": {"mean": 0.468, "standard_error": 0.011, "cells": 6}, "pressure_gpa": {"mean": -1.925, "standard_error": 0.897, "cells": 6}, "reuss_lower_bound_on_youngs_modulus_gpa": 116.843, "neighbours": {"C": {"C": {"number": 2.407, "median_distance_angstrom": 1.433}, "H": {"number": 0.08, "median_distance_angstrom": 1.09}, "Si": {"number": 0.604, "median_distance_angstrom": 1.892}}, "H": {"C": {"number": 0.818, "median_distance_angstrom": 1.09}, "Si": {"number": 0.182, "median_distance_angstrom": 1.487}}, "Si": {"C": {"number": 2.068, "median_distance_angstrom": 1.892}, "H": {"number": 0.061, "median_distance_angstrom": 1.487}, "Si": {"number": 1.727, "median_distance_angstrom": 2.372}}}, "notes_on_the_results": {"remarks": ["Cell 1 gave no response to a field. Its ε∞ was very uneven or far too large, as a level in the gap can make it, and is left out.", "Cell 2 gave no response to a field. Its gap in r²SCAN is under 0.25 eV, which is too narrow for a finite field.", "Cell 3 gave no response to a field. Its ε∞ was very uneven or far too large, as a level in the gap can make it, and is left out.", "Cell 4 gave no response to a field. Its gap in r²SCAN is under 0.25 eV, which is too narrow for a finite field.", "HSE06's highest filled and lowest empty levels at Γ, which may be a defect's, lie 0.48, 0.33, 0.44, 0.24 eV apart in the cells. It puts the six levels on each side of the gap 0.42 eV further apart, on average, than r²SCAN does."]}, "run_times": ["melt and quenches on learned NEPs in LAMMPS, and an anneal on PET-MAD-S 1.6, 6 runs (102 to 106 atoms): 3,799 to 5,670 s each on 4 vCPUs (AMD EPYC).", "r²SCAN+rVV10 relaxation in VASP, 6 runs (102 to 106 atoms): 407 to 1,480 s each on 16 vCPUs (AMD EPYC, Intel Xeon).", "r²SCAN response to a field in VASP, 2 runs (106 atoms): 1,440 to 3,222 s each on 16 vCPUs (AMD EPYC, Intel Xeon).", "a step, with no result, 2 runs: 7,847 to 11,331 s each on 16 vCPUs (AMD EPYC).", "r²SCAN+rVV10 force constants in VASP, 2 runs (106 atoms): 597 to 1,168 s each on 16 vCPUs (AMD EPYC).", "r²SCAN+rVV10 elastic constants in VASP, 6 runs (102 to 106 atoms): 700 to 1,260 s each on 16 vCPUs (AMD EPYC, Intel Xeon).", "HSE06 levels in VASP, 4 runs (102 to 106 atoms): 98 to 134 s each on 16 vCPUs (AMD EPYC, Intel Xeon).", "r²SCAN optical spectrum in VASP, 4 runs (102 to 106 atoms): 359 to 584 s each on 16 vCPUs (AMD EPYC, Intel Xeon).", "r²SCAN response to a field in VASP, with no result, 2 runs: 80 to 101 s each on 16 vCPUs (AMD EPYC)."]}